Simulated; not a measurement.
{"formula": "AgZnInSe3", "space_group": "Cm", "property": "point defect", "of": {"defect": "Se vacancy", "site": ["Se", "2a", 0.496, 0, 0.2661]}, "method": {"name": "r²SCAN+rVV10 supercell at one k-point, searched from several starting structures in PBEsol, corrected for its size, and set against HSE06's band edges", "program": "VASP 6.6.1, with our DFT code for the band edges and the permittivity, and pydefect 0.10.1 for the correction", "known_error": "Seven anion vacancies' levels were 0.6 eV from measured ones on average; formation energies were 0.5 eV off for Schottky and Frenkel pairs, nearly all in halides, and a like calculation of neutral oxygen vacancies was 0.8 eV off."}, "notes": ["Only the nearest neighbours are listed, so longer bonds may be left out.", "The remaining notes are on the crystal's structure and ground state.", "r²SCAN+rVV10 puts Cu's and Ag's filled d levels too high, so such a compound's gap is typically 0.6 to 1.1 eV too narrow, and can close."], "caution": "Some of these results are doubtful; see the notes after them.", "values": {"host_band_gap_eV": 0.95, "stable_charges": [0], "further_charges_may_be_stable": true, "transition_levels": [], "formation_energy_with_fermi_level_at_valence_band_top_eV": {"+2": 1.55, "0": 1.52}, "formation_energy_with_fermi_level_in_mid_gap_eV": 1.52, "growth_for_these_energies": {"favours_the_defect": "most", "chemical_potentials_from_elements_at_0_K_eV": {"Se": -0.49}, "in_equilibrium_with": ["the phases into which the crystal would decompose, in its place", "elemental Ag", "solid ZnSe from the Materials Project", "solid AgInSe₂ from the Materials Project", "solid ZnIn₂Se₄ from the Materials Project"]}, "opposite_growth": {"chemical_potentials_from_elements_at_0_K_eV": {"Se": -0.01}, "in_equilibrium_with": ["the phases into which the crystal would decompose, in its place", "solid ZnSe from the Materials Project", "solid AgInSe₂ from the Materials Project", "solid ZnIn₂Se₄ from the Materials Project", "solid AgSe₂ (structure by analogy)"], "adds_to_formation_energy_eV": 0.47}}, "structure": {"cell": {"a": 13.861, "b": 4.132, "c": 5.985, "beta": 115.6}, "sites": [["Ag", "2a", 0, 0, 0], ["Zn", "2a", 0.3405, 0, 0.3465], ["In", "2a", 0.6696, 0, 0.6629], ["Se", "2a", 0.1792, 0, 0.9424], ["Se", "2a", 0.496, 0, 0.2661], ["Se", "2a", 0.8344, 0, 0.5642]], "relaxed_in": "r²SCAN+rVV10", "starting_structure": "a calculated one, made by putting other elements into a structure from the Materials Project or the Crystallography Open Database and relaxing it with the learned potential PET-OMat"}, "ground_state": {"method": "r²SCAN+rVV10", "program": "our DFT code", "energy_above_hull_meV_per_atom": 18, "magnetic_order": "none"}, "notes_on_the_results": {"notes": ["Charges from +2 to 0 were calculated, in a supercell of 48 atoms whose images lie 10.2 Å apart. There, at one mean-value k-point, away from Γ, VASP relaxed nine defect structures with PBEsol, and then, with r²SCAN+rVV10, the best at each charge that the defect held. A relaxation stops, often at its first step in the second functional, once it is predicted to gain under 4 meV more in the first or 8 meV in the second, and that gain is counted. One that runs out of steps may have up to 50 meV left. The size correction (after Kumagai and Oba) uses a static permittivity of 9.7 to 10.5 by axis, from our DFT code's perturbation theory with r²SCAN. That functional gives this crystal a direct gap of only 0.42 eV, so the permittivity is a rough one, from a coarse k-mesh that avoids the points of high symmetry. Of three sites it is on the one that is lowest at a charge of +2, by 0.21 and 0.73 eV in PBEsol. Its other charges were started only there, and on another site its levels may differ.", "Aligned by the mean electrostatic potential, HSE06's valence-band top lies 0.36 eV below r²SCAN+rVV10's, and its conduction-band bottom 0.24 eV above r²SCAN+rVV10's, whose gap is 0.35 eV with the supercell's settings. Unless it is said below, a deep level stays put while those edges move, so its depth changes by that edge's shift.", "The defect is neutral at every Fermi level, with no level in the gap. No positive state was found to be stable in the gap (though the crossing (+2/0) lies only 0.02 eV inside the valence band).", "At a charge of 0, its nearest Zn (at first 2.40 Å away) moves about 0.5 Å outwards, its nearest In (at first 2.55 Å away) moves about 0.7 Å inwards, and its 2 nearest Ag (at first 2.62 Å away) move about 0.8 Å inwards.", "At a charge of +2 it or the atoms near it can rearrange, but the best such structure that was found misses being stable by 0.03 eV where it comes nearest: one In atom nearby moves 1.1 Å away from the site, and then has 3 Se at 2.51 to 2.57 Å and 1 Ag at 2.97 Å.", "These energies put the crystal 18 meV per atom above its competing phases of other formulas, which is within the functional's error, so it is taken as level with them, which narrows the chemical potentials' range or fixes them.", "No run was made at a negative charge, since the search stops where PBEsol shows no level of the defect's own for more electrons, so such a state isn't ruled out."]}, "run_times": {"this_property": ["Our DFT code, r²SCAN single point, 2 runs (6 atoms): 14 s (64 k-points) and 22 s (243 k-points) on 4 vCPUs (AMD EPYC).", "Our DFT code, r²SCAN single point with band energies (6 atoms, 144 k-points, bands at 283 k-points): 15 s on 16 vCPUs (AMD EPYC).", "Our DFT code, r²SCAN single point with band energies, 2 runs (6 atoms): 9 s (135 k-points, bands at 4 k-points) and 14 s (144 k-points, bands at 10 k-points) on 4 vCPUs (AMD EPYC).", "Our DFT code, HSE06 single point with band energies (6 atoms, 135 k-points, bands at 1 k-point): 85 s on 16 vCPUs (AMD EPYC).", "Our DFT code, HSE06 single point (6 atoms, 135 k-points): 72 s on 16 vCPUs (AMD EPYC).", "Our DFT code, r²SCAN DFPT permittivity and Born charges with their ground state (6 atoms, 48 k-points): 2.8 min on 4 vCPUs (AMD EPYC).", "Our DFT code, r²SCAN DFPT Γ-point phonons with their ground state (6 atoms, 48 k-points): 4.2 min on 16 vCPUs (AMD EPYC).", "pydefect, finite-size charge corrections, 9 runs: 2 to 4 s each on 4 vCPUs, summing to 23 s.", "Its runs, timed or not, include those on the perfect crystal, and any on an element, but not those behind its hull of competing phases."]}}